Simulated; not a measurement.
{"formula": "LaAgAuGe2", "space_group": "I-4m2", "property": "relaxed structure and formation energy", "method": {"name": "r²SCAN", "program": "dft", "known_error": "On alloys and other crystals with few anions or none in our tests, it missed measured formation enthalpies by 0.05 eV per atom and volumes by 1.5% on average. Its competing phases and elements may have used any of our builds. Put on one zero, their energies agreed within 0.13 meV per atom in nine of ten, but about one magnetic run in fifty ended in another state."}, "notes": ["A learned potential took the relaxation's first steps, and DFT finished it. No distortion of lower symmetry was looked for, except any that an order of spins or orbitals brings, so the crystal may be unstable against one.", "The values with spin–orbit coupling rest on a further run, with no atom moved. All the others leave it out.", "The hull is built from a list of measured and predicted phases of these elements, in the same method. Most of those were relaxed by a learned potential and then loosely by DFT, which in a few left the potential's cell as it was.", "In our tests the cohesive energies of 22 transition metals missed by 0.4 eV per atom on average, and a compound carries its elements' errors in proportion.", "The states at the Fermi level are averaged over about 0.1 eV.", "The formation energy is relative to double hcp La, fcc Ag, fcc Au and diamond Ge.", "Our list of phases has no other structure of this formula, so none was compared."], "structure": {"cell": {"a": 4.398, "c": 10.785}, "sites": [["La", "2a", 0, 0, 0], ["Ag", "2c", 0, 0.5, 0.25], ["Au", "2d", 0, 0.5, 0.75], ["Ge", "4e", 0, 0, 0.3859]], "relaxed_in": "r²SCAN", "before_relaxation": {"source": "a calculated one from the Open Quantum Materials Database", "space_group": "I-4m2", "cell": {"a": 4.421, "c": 10.895}, "sites": [["La", "2a", 0, 0, 0], ["Ag", "2c", 0, 0.5, 0.25], ["Au", "2d", 0, 0.5, 0.75], ["Ge", "4e", 0, 0, 0.3864]]}}, "values": {"formation_energy_eV_per_atom": -0.59, "energy_above_hull_meV_per_atom": 0, "cohesive_energy_eV_per_atom": 4.19, "band_gap_eV": 0.0, "states_at_fermi_level_per_eV_per_atom": 0.26, "unenhanced_sommerfeld_coefficient_mJ_per_K2_per_mol_of_atoms": 0.62, "density_g_per_cm3": 9.38, "volume_Å3_per_atom": 20.86, "magnetic_order": "none", "formation_energy_with_spin_orbit_eV_per_atom": -0.597, "band_gap_with_spin_orbit_eV": 0.0, "states_at_fermi_level_with_spin_orbit_per_eV_per_atom": 0.26, "dimensions_of_bonding": 3, "is_polar": false, "nearest_neighbours_Å": {"Ge–Ge": 2.46, "Ag–Ge": 2.64, "Au–Ge": 2.64, "La–Ge": 3.34}, "neighbours": {"La": "8 Ge at 3.34 Å, 4 Ag at 3.48 Å and 4 Au at 3.48 Å", "Ag": "4 Ge at 2.64 Å, 4 Au at 3.11 Å and 4 La at 3.48 Å", "Au": "4 Ge at 2.64 Å, 4 Ag at 3.11 Å and 4 La at 3.48 Å", "Ge": "1 Ge at 2.46 Å, 2 Ag at 2.64 Å, 2 Au at 2.64 Å and 4 La at 3.34 Å"}, "lowest_mixture_of_other_formulas": [{"formula": "LaAuGe", "space_group": "P6_3mc", "share_of_atoms": 0.6, "formation_energy_eV_per_atom": -0.977, "structure_is_from": "the Materials Project"}, {"formula": "Ag", "share_of_atoms": 0.2}, {"formula": "Ge", "share_of_atoms": 0.2}], "energy_above_that_mixture_meV_per_atom": -4}, "notes_on_the_results": {"notes": ["The relaxed crystal is itself among the listed phases, one from OQMD.", "No lower state came from starting with parallel spins."]}, "run_times": {"relaxation_and_ground_state": ["The learned potential PET-MAD, first guess at the structure, which DFT may not use (5 atoms): 12 s on 4 vCPUs (AMD EPYC).", "r²SCAN single point, 5 runs (5 atoms): from 8 s (288 k-points, light settings) to 12 s (864 k-points) on 4 vCPUs (AMD EPYC), summing to 50 s.", "r²SCAN relaxation, 2 runs (5 atoms): 14 s (400 k-points, 5 steps) and 19 s (864 k-points, 4 steps) on 4 vCPUs (AMD EPYC).", "r²SCAN single point with band energies (5 atoms, 512 k-points, bands at 184 k-points): 21 s on 4 vCPUs (AMD EPYC).", "r²SCAN single point with density of states (5 atoms, 243 k-points, 1,944-point k-mesh for the density of states): 17 s on 4 vCPUs (AMD EPYC).", "r²SCAN+SOC single point with density of states (5 atoms, 243 k-points, 1,944-point k-mesh for the density of states): 16 s on 16 vCPUs (AMD EPYC).", "Together these used 13 vCPU-minutes."]}}